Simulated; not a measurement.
{"formula": "TiCoAs", "space_group": "Pnma", "property": "band gap", "method": {"name": "HSE06, without phonons or spin–orbit coupling", "program": "dft", "known_error": "In our tests HSE06 closed several narrow gaps, of up to 0.3 eV, and an optical one of 0.75 eV. A zero can also be false where the real crystal has a lower symmetry."}, "notes": ["The remaining notes are on the crystal's structure and ground state.", "r²SCAN puts the magnetic metals Cr, Fe and Co too low in energy beside many of their compounds, so one that has been made can seem unstable, most of all where that element is among its competing phases."], "structure": {"cell": {"a": 6.2, "b": 3.679, "c": 6.989}, "sites": [["Ti", "4c", 0.0242, 0.25, 0.1846], ["Co", "4c", 0.1362, 0.25, 0.5623], ["As", "4c", 0.2614, 0.25, 0.8803]], "relaxed_in": "r²SCAN", "starting_structure": "a calculated one from the Materials Cloud three-dimensional crystals database, as copied in the data set Massive Atomic Diversity"}, "values": {"band_gap_eV": 0.0}, "ground_state": {"method": "r²SCAN", "program": "dft", "energy_above_hull_meV_per_atom": 95, "band_gap_eV": 0.0, "magnetic_order": "none"}, "notes_on_the_results": {"notes": ["The valence and conduction bands overlap, by at least 0.21 eV.", "The remaining notes are on the crystal's structure and ground state.", "The crystal lies 95 meV per atom above another structure of this formula, one built by analogy with a form of TiCoSb, in space group F-43m."]}, "run_times": {"this_property": ["HSE06 single point with band energies (12 atoms, 108 k-points, bands at 8 k-points): 3.3 min on 16 vCPUs (AMD EPYC)."]}}